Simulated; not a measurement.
{"formula": "C11H10N2O", "space_group": "Cc", "property": "orbital make-up of the electronic states", "method": {"name": "r²SCAN+rVV10, with Löwdin's projections of the states", "program": "our DFT code", "known_error": "In our tests on 61 crystals, our DFT code and VASP agreed within 0.05 eV on a centre and 1 point on a share nine times in ten, but another choice of orbitals often changes a share by 10 to 60% of itself, and typically moves a centre by 0.1 eV, or by 0.3 for an early metal's d and 0.7 for a metal's p."}, "notes": ["Our DFT code projects the states on free atoms' orbitals, made orthogonal by Löwdin's method, and our own script averages over energy, so counts and shares are approximate.", "A shell's centre is the mean energy of the middle 80% of its filled states, over all its element's atoms, and its marks are the means around their 10% and 90% points. Its count includes its share of the bonds, so a formally empty shell has one too.", "Energies are from the valence-band top, and states are counted down to −12 eV. A shell may have gaps between its marks, so its centre is a mean and needn't be a level. Weight in a distant band can pull a mark far out, and the centre too.", "The shares of the highest filled and the lowest empty state are means over any states that are degenerate with them. Those within 0.3 eV can differ, since a flatter band nearby can outweigh that state.", "The rest of the states lies in shells that aren't named, such as most elements' outer s, or in no orbital, as between the atoms.", "The remaining notes are on the crystal's structure and ground state.", "In a crystal of molecules, the gap in r²SCAN+rVV10 was typically 35 to 45% narrower than by G₀W₀ in our tests."], "caution": "Some of these results are doubtful; see the notes after them.", "values": {"filled_shells": {"C 2p": {"electrons_per_atom": 2.8, "centre_eV": -4.72, "lower_mark_eV": -9.3, "upper_mark_eV": -0.9}, "H 1s": {"electrons_per_atom": 0.7, "centre_eV": -5.69, "lower_mark_eV": -10.2, "upper_mark_eV": -2.6}, "O 2p": {"electrons_per_atom": 4.7, "centre_eV": -2.79, "lower_mark_eV": -6.2, "upper_mark_eV": -0.4}, "N 2p": {"electrons_per_atom": 3.4, "centre_eV": -4.29, "lower_mark_eV": -10.6, "upper_mark_eV": -0.3}}, "shares_within_0.3_eV_of_the_valence_band_top_percent": {"N 2p": 42, "C 2p": 31, "O 2p": 20, "H 1s": 4, "the rest": 3}, "shares_within_0.3_eV_of_the_conduction_band_bottom_percent": {"C 2p": 77, "O 2p": 9, "N 2p": 7, "H 1s": 1, "the rest": 6}, "shares_of_the_highest_filled_state_percent": {"C 2p": 38, "N 2p": 35, "O 2p": 20, "H 1s": 4, "the rest": 3}, "shares_of_the_lowest_empty_state_percent": {"C 2p": 78, "O 2p": 12, "N 2p": 5, "H 1s": 1, "the rest": 5}}, "structure": {"cell": {"a": 17.112, "b": 6.911, "c": 7.195, "beta": 102.97}, "sites": [["C", "4a", 0, 0.0307, 0], ["C", "4a", 0.0325, 0.3699, 0.4836], ["C", "4a", 0.0721, 0.0357, 0.4668], ["C", "4a", 0.0884, 0.2329, 0.4591], ["C", "4a", 0.1425, 0.0758, 0.9399], ["C", "4a", 0.169, 0.2599, 0.4158], ["C", "4a", 0.2392, 0.336, 0.5709], ["C", "4a", 0.3089, 0.215, 0.5412], ["C", "4a", 0.3176, 0.1794, 0.344], ["C", "4a", 0.4437, 0.3941, 0.025], ["C", "4a", 0.4602, 0.1965, 0.0181], ["H", "4a", 0.0459, 0.5228, 0.477], ["H", "4a", 0.1637, 0.3417, 0.2832], ["H", "4a", 0.2287, 0.3093, 0.7132], ["H", "4a", 0.2473, 0.4906, 0.5522], ["H", "4a", 0.28, 0.2561, 0.2258], ["H", "4a", 0.36, 0.1968, 0.6602], ["H", "4a", 0.3748, 0.1326, 0.3196], ["H", "4a", 0.3866, 0.44, 0.0513], ["H", "4a", 0.4148, 0.0949, 0.0393], ["H", "4a", 0.4883, 0.3156, 0.5063], ["O", "4a", 0.1546, 0.2503, 0.9572], ["N", "4a", 0.1933, 0.0591, 0.3886], ["N", "4a", 0.2777, 0.0319, 0.4393]], "relaxed_in": "r²SCAN+rVV10", "starting_structure": "a measured one from the Crystallography Open Database"}, "ground_state": {"method": "r²SCAN+rVV10", "program": "our DFT code", "energy_above_hull_meV_per_atom": 262, "magnetic_order": "none"}, "notes_on_the_results": {"notes": ["What a shell has below the lowest energy that is counted, as in the 2s bands of N, O and F, is left out, so its count can be short. That limit may run through a band here, so the marks and centres of H 1s and N 2p may depend on it."]}, "run_times": {"this_property": ["Our DFT code, r²SCAN+rVV10 single point with density of states (48 atoms, 4×4×4 k-mesh, 648-point k-mesh for the density of states): 2.7 min on 16 vCPUs (AMD EPYC)."]}}